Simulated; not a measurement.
{"formula": "HfPd4Au3", "space_group": "P4/mmm", "property": "Mössbauer parameters", "of": {"nucleus": "197Au"}, "method": {"name": "r²SCAN", "program": "dft", "known_error": "Those of linear gold(I) were 11 to 38% too small, and those of square-planar gold(III) up to 1.9 mm/s off, most of all where the measured one is near zero."}, "notes": ["Spin–orbit coupling is left out, which can move the gradients at and beside Hf and Au. In our tests it moved some heavy elements' by next to nothing, and Bi's in Bi₂Se₃ by over half.", "The line was fitted to shifts from −1.47 to +2.45 mm/s, so one outside that range may be further off."], "caution": "Some of these results are doubtful; see the notes after them.", "values": {"sites": {"Au1": {"isomer_shift_mm_per_s": null, "quadrupole_splitting_mm_per_s": 0.17, "Vzz_1e21_V_per_m2": 1.59, "asymmetry": 0, "Vzz_axis": "along c"}, "Au2": {"isomer_shift_mm_per_s": null, "quadrupole_splitting_mm_per_s": -1.92, "Vzz_1e21_V_per_m2": -18.1, "asymmetry": 0, "Vzz_axis": "along c"}, "Au3": {"isomer_shift_mm_per_s": null, "quadrupole_splitting_mm_per_s": -0.13, "Vzz_1e21_V_per_m2": -1.19, "asymmetry": 0, "Vzz_axis": "along c"}}}, "structure": {"cell": {"a": 4.101, "c": 7.772}, "sites": [["Hf", "1a", 0, 0, 0], ["Pd", "4i", 0, 0.5, 0.243], ["Au", "1b", 0, 0, 0.5], ["Au", "1c", 0.5, 0.5, 0], ["Au", "1d", 0.5, 0.5, 0.5]], "relaxed_in": "r²SCAN", "starting_structure": "a guess, made by putting other elements into another crystal's structure, and relaxing or resizing it with learned potentials"}, "ground_state": {"method": "r²SCAN", "program": "dft", "energy_above_hull_meV_per_atom": 0, "magnetic_order": "none"}, "notes_on_the_results": {"notes": ["The parameters are for atoms at rest. Velocities are for the γ ray of 77.3 keV. The splitting has the sign of eQVzz, for the ground level's tabulated quadrupole moment Q of +547 mb (Stone, IAEA, INDC(NDS)-0833, 2021). A site's number counts its element's sites in the structure's order.", "At Au1 the isomer shift comes out as +0.93 mm/s.", "At Au1, a coarser mesh of k-points changes the quadrupole splitting by 0.03 mm/s.", "At Au2 the isomer shift comes out as +3.15 mm/s.", "At Au3 the isomer shift comes out as +0.17 mm/s.", "At Au3, a coarser mesh of k-points changes the quadrupole splitting by 0.03 mm/s.", "By Löwdin's projections in the DFT code, Au1's d orbitals hold 9.79 electrons, and dxy + dx²−y² − (dxz + dyz)/2 − dz² is 0.00, with z along the axis of Vzz; Au2's d orbitals hold 9.59 electrons, and dxy + dx²−y² − (dxz + dyz)/2 − dz² is −0.06, with z along the axis of Vzz; Au3's d orbitals hold 9.74 electrons, and dxy + dx²−y² − (dxz + dyz)/2 − dz² is 0.00, with z along the axis of Vzz. These counts move charge from anions to cations, so they compare only between sites with like neighbours, and to about 0.03 electron. A positive imbalance makes Vzz more positive, but uneven p orbitals, which aren't counted, often outweigh it.", "The isomer shift is against a source in Pt, from the density at the nucleus by a straight line that is fitted to the measured shifts of 12 sites. It misses those by nearly a fifth of their range, so the shift isn't given as a value."]}, "run_times": {"this_property": ["r²SCAN single point with electric field gradients (8 atoms, 3,072 k-points): 74 s on 4 vCPUs (Intel Xeon).", "r²SCAN single point with electric field gradients on a coarser k-mesh as a check (8 atoms, 1,440 k-points): 80 s on 4 vCPUs (Intel Xeon).", "r²SCAN single point (8 atoms, 648 k-points): 24 s on 4 vCPUs (AMD EPYC).", "Together these used 12 vCPU-minutes."]}}